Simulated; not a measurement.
{"material": "LaOs₂ on β-Ga₂O₃(100)", "family": "contacts to zinc oxide and gallium oxide", "design": {"semiconductor": "beta-Ga2O3", "face": "(100)", "contact": "LaOs2"}, "name": "LaOs₂ on β-Ga₂O₃(100)", "semiconductor": "beta-Ga2O3", "semiconductor_face": "(100)", "contact": "LaOs2", "contact_structure": "relaxed from COD 1537874", "contact_space_group": "Fd-3m", "spin": "none, so any magnetic order is left out", "terminating_element": null, "segregated_element": null, "method": "Periodic cells of alternating semiconductor and contact, each with two interfaces and its own orientation of the contact, which takes the strain. The learned potential PET-MAD chose each cell's endings and arrangement. The DFT code then relaxed all but the semiconductor's middle in r²SCAN (PAW, 480 eV). A barrier joins r²SCAN's Fermi level to the bulk's HSE06 band edges through the electrostatic potential in that middle. It and the interface energy are means of the cell's two interfaces. The interface energy is against the bulk semiconductor and the strained contact, whose strain energy is the learned potential's, at the chemical potentials given, which are in the middle of any range that is left free, and against the pure element for any added atoms. That with no reservoir has each cell at the potentials that favour it least, of those that the two crystals allow. A relaxation has settled once its forces are under 0.12 eV/Å and the next step promises under 0.03 eV, or once they are under 0.35 eV/Å and two steps have gained under 0.03 eV.", "check_against_measurements": {"summary": "This method failed its comparison with measurements on such contacts. Against published electron barriers of 28 contacts on ZnO and β-Ga₂O₃, it was 0.57 eV off (root mean square), and 0.28 eV too low on average. The difference between two contacts was 0.75 eV off, which is worse than the 0.25 eV of predicting none, as it makes barriers vary with the metal far more than measured ones do. Compounds and interface energies are unchecked. That comparison came before the search was made to favour stoichiometric faces, and a rerun of most of its cases was still worse than predicting none. The calculated gaps of ZnO and β-Ga₂O₃ are only 2.50 and 4.19 eV, against a measured 3.35 (as quoted in Allen's thesis, University of Canterbury, 2008) and 4.88 (as quoted by Mock et al., Physical Review B 96, 245205, 2017), so hole barriers are probably too low. So these values are this method's, and aren't known to be a real contact's.", "properties": {}}, "notes": ["every interface is clean and at 0 K; the search lets the outer 3 to 4 Å of each crystal mix, which for a reactive metal can take up most or all of the contact, as that may be only 11 Å thick", "the search is short and can miss the lowest arrangement, and the barriers have no image lowering or band bending", "the k-mesh is shifted to leave out the zone's centre, so states at a band's very edge aren't sampled; a negative barrier means that the Fermi level lies in the band, and its size is rough", "in choosing the cells, any more or less O than a stoichiometric face has was priced at whichever end of the semiconductor's range of chemical potentials favours it least"], "caution": "Some of these results are doubtful; see the notes after them.", "electron_barrier_eV": 0.19, "hole_barrier_eV": 4.0, "hse06_band_gap_eV": 4.19, "interface_energy_J_per_m2": -3.44, "interface_energy_with_no_reservoir_J_per_m2": -2.08, "values_are": "means over the cells", "cells_without_a_result": 0, "barrier_standard_error_eV": 0.27, "barrier_standard_error_is": "from the 0.27 eV by which such a contact's cells usually scatter", "chemical_potentials_against_the_elements_eV": {"Ga": -2.61, "O": -1.74, "La": -0.05, "Os": -0.02}, "cells": [{"contact_face": "(111)", "contact_strains_percent": [6.3, -3.6], "area_angstrom2": 52.9, "formula": "Ga54La18O86Os26", "electron_barrier_eV": 0.19, "hole_barrier_eV": 4.0, "interface_energy_J_per_m2": -3.44, "rough_electron_barriers_at_the_semiconductors_upper_and_lower_faces_from_the_field_in_its_middle_eV": [0.09, 0.29], "k_mesh": [6, 4, 1], "largest_force_eV_per_angstrom": 0.135, "relaxation_settled": false, "thickest_mixed_layer_angstrom": 3.9, "contact_atoms": 44, "contact_atoms_over_3.6_angstrom_from_the_semiconductors": 23, "structure_from_the_learned_potential": {"lattice_angstrom": [[0.0, 5.808, 0.0], [-9.115, 0.0, 0.0], [2.122, -2.059, 46.271]], "species": ["Os", "Os", "Os", "Os", "Os", "Os", "Os", "Ga", "La", "La", "Os", "O", "O", "O", "La", "O", "Ga", "La", "La", "O", "O", "Ga", "O", "O", "Ga", "O", "O", "O", "Ga", "O", "O", "Ga", "Ga", "Ga", "Ga", "O", "O", "O", "O", "O", "O", "Ga", "Ga", "Ga", "Ga", "Ga", "Ga", "O", "O", "O", "O", "O", "O", "O", "O", "O", "O", "O", "O", "Ga", "Ga", "Ga", "Ga", "Ga", "Ga", "O", "O", "O", "O", "O", "O", "Ga", "Ga", "Ga", "Ga", "Ga", "Ga", "O", "O", "O", "O", "O", "O", "O", "O", "O", "O", "O", "O", "Ga", "Ga", "Ga", "Ga", "Ga", "Ga", "O", "O", "O", "O", "O", "O", "Ga", "Ga", "Ga", "Ga", "Ga", "Ga", "O", "O", "O", "O", "O", "O", "O", "O", "O", "O", "O", "O", "Ga", "Ga", "Ga", "Ga", "Ga", "Ga", "O", "O", "O", "O", "O", "O", "Ga", "Ga", "Ga", "Ga", "O", "O", "Ga", "O", "O", "Ga", "O", "O", "O", "Ga", "O", "O", "La", "La", "O", "Ga", "O", "O", "O", "La", "Os", "Ga", "La", "Os", "La", "Os", "Os", "Os", "Os", "Os", "Os", "La", "La", "Os", "Os", "La", "La", "Os", "Os", "Os", "Os", "Os", "Os", "La", "La", "Os", "Os", "La", "La"], "cartesian_positions_angstrom": [[-6.294, 0.867, -19.029], [-3.92, 2.364, -18.905], [-4.036, -0.19, -18.753], [-2.13, 4.032, -18.583], [-8.544, -0.031, -18.638], [-8.899, 3.394, -18.741], [-8.1, 1.863, -17.097], [-5.674, 2.367, -17.118], [-2.178, 1.134, -16.592], [-6.42, 5.124, -16.258], [-3.754, 3.762, -16.484], [-0.081, 2.019, -15.474], [-2.81, 5.113, -15.228], [-7.946, 5.204, -14.594], [-0.786, 4.144, -14.599], [-5.305, 0.754, -14.458], [-4.48, 2.472, -14.402], [-7.506, 1.504, -13.631], [-4.095, 5.088, -13.168], [-5.777, 3.185, -13.129], [-2.994, 2.853, -12.999], [-1.634, 1.397, -12.928], [-0.201, 2.762, -12.804], [-7.506, 1.572, -11.143], [-6.037, 2.96, -10.961], [-4.544, 1.555, -11.063], [-7.559, 4.242, -11.023], [-1.589, 4.247, -10.975], [-9.111, 3.067, -10.904], [-1.591, 1.557, -10.962], [-4.525, 4.3, -10.917], [-3.066, 2.899, -10.832], [-7.574, 0.032, -10.067], [-1.53, -0.029, -9.949], [-4.567, 0.097, -9.892], [-9.082, 0.056, -9.028], [-6.058, 2.881, -8.986], [-9.113, 2.88, -8.989], [-6.113, 0.061, -8.971], [-3.035, 0.07, -8.934], [-3.049, 2.884, -8.915], [-7.582, 2.913, -7.925], [-1.506, 2.906, -7.886], [-4.575, 2.921, -7.863], [-9.099, 5.742, -7.046], [-6.093, 5.739, -7.02], [-3.034, 5.73, -7.007], [-1.502, 4.529, -7.041], [-7.597, 4.511, -7.028], [-4.568, 4.535, -7.008], [-7.598, 1.347, -6.91], [-1.503, 1.335, -6.902], [-4.566, 1.339, -6.891], [-3.033, 0.149, -5.066], [0.003, 0.147, -5.074], [-6.083, 0.151, -5.064], [-3.038, 2.77, -4.931], [0.0, 2.77, -4.931], [-6.076, 2.77, -4.931], [-1.519, 1.561, -4.864], [-7.596, 1.561, -4.864], [-4.557, 1.561, -4.864], [-3.038, 4.38, -4.054], [0.0, 4.38, -4.054], [-6.076, 4.38, -4.054], [-1.519, 4.423, -3.02], [-7.596, 4.423, -3.02], [-4.557, 4.423, -3.02], [-1.519, 1.426, -2.931], [-7.596, 1.426, -2.931], [-4.557, 1.426, -2.931], [0.0, 1.469, -1.897], [-6.076, 1.469, -1.897], [-3.038, 1.469, -1.897], [-1.519, 4.288, -1.087], [-7.596, 4.288, -1.087], [-4.557, 4.288, -1.087], [0.0, 3.079, -1.02], [-6.076, 3.079, -1.02], [-3.038, 3.079, -1.02], [0.0, 5.69, -0.913], [-6.076, 5.69, -0.913], [-3.038, 5.69, -0.913], [-1.519, 4.504, 0.913], [-7.596, 4.504, 0.913], [-4.557, 4.504, 0.913], [-1.519, 1.308, 1.02], [-7.596, 1.308, 1.02], [-4.557, 1.308, 1.02], [0.0, 0.099, 1.087], [-6.076, 0.099, 1.087], [-3.038, 0.099, 1.087], [-1.519, 2.918, 1.897], [-7.596, 2.918, 1.897], [-4.557, 2.918, 1.897], [0.0, 2.961, 2.931], [-6.076, 2.961, 2.931], [-3.038, 2.961, 2.931], [0.0, 5.772, 3.02], [-6.076, 5.772, 3.02], [-3.038, 5.772, 3.02], [-7.596, 0.006, 4.054], [-4.557, 0.006, 4.054], [-1.519, 0.006, 4.054], [0.0, 2.826, 4.864], [-6.076, 2.826, 4.864], [-3.038, 2.826, 4.864], [-7.596, 1.616, 4.931], [-4.557, 1.616, 4.931], [-1.519, 1.616, 4.931], [-7.588, 4.235, 5.066], [-4.564, 4.235, 5.065], [-1.521, 4.24, 5.073], [-3.062, 3.056, 6.899], [-9.1, 3.056, 6.9], [-6.068, 3.029, 6.925], [-6.066, 5.679, 7.009], [-3.061, 5.671, 7.033], [-9.104, 5.67, 7.026], [-7.581, 4.462, 7.014], [-1.522, 4.475, 7.02], [-4.57, 4.451, 7.025], [-3.088, 1.487, 7.871], [-9.069, 1.483, 7.879], [-6.09, 1.454, 7.936], [-1.531, 1.51, 8.869], [-7.555, 4.34, 8.955], [-1.53, 4.339, 8.961], [-7.592, 1.452, 9.019], [-4.559, 4.336, 9.003], [-4.567, 1.477, 9.029], [-9.086, 4.405, 9.914], [-3.034, 4.515, 9.961], [-6.075, 4.244, 9.998], [-1.435, 1.598, 10.729], [-9.081, 2.836, 10.882], [-0.087, 0.119, 10.982], [-4.678, 1.333, 10.976], [-2.952, 0.22, 11.036], [-3.027, 2.948, 11.038], [-7.665, 1.507, 11.061], [-6.097, 5.796, 11.091], [-6.111, 2.749, 11.123], [-1.38, 1.819, 12.77], [-3.05, 2.58, 12.871], [-4.465, 1.421, 12.979], [-7.814, 1.151, 13.057], [-1.292, 5.315, 13.187], [-6.559, 4.963, 13.421], [-8.595, 3.984, 13.701], [-9.041, 2.204, 14.095], [-3.005, 3.798, 14.2], [-2.346, 0.593, 15.058], [-5.913, 3.514, 15.148], [-4.279, 1.817, 15.442], [-1.051, 1.435, 16.436], [-8.554, 5.16, 16.52], [-2.54, 4.57, 16.564], [-5.857, 4.924, 16.697], [-7.268, 2.193, 16.757], [-2.681, 1.901, 18.445], [-0.266, 3.32, 18.475], [-4.857, 0.624, 18.428], [-4.816, 3.318, 18.509], [-0.235, 0.631, 18.667], [-7.27, 4.992, 18.734], [-7.068, 2.062, 20.284], [-2.547, 4.879, 20.067], [-4.032, 2.039, 20.804], [-8.704, 4.864, 20.86], [-5.535, 4.976, 21.319], [-1.016, 1.969, 21.336], [-3.348, 3.26, 22.971], [-7.913, 0.386, 23.074], [-3.313, 0.63, 23.019], [-7.885, 3.602, 23.033], [-5.7, 2.048, 23.09], [-1.216, 4.886, 22.977], [-5.597, 4.888, 24.66], [-1.074, 2.0, 24.712], [-2.614, 4.886, 25.137], [-7.218, 1.958, 25.071], [-4.127, 1.87, 25.995], [-8.634, 4.863, 25.913]]}, "structure_relaxed_in_r2scan": {"lattice_angstrom": [[0.0, 5.808, 0.0], [-9.115, 0.0, 0.0], [1.915, -2.174, 46.304]], "species": ["Os", "Os", "Os", "Os", "Os", "Os", "Os", "Ga", "La", "La", "Os", "O", "O", "O", "La", "O", "Ga", "La", "La", "O", "O", "Ga", "O", "O", "Ga", "O", "O", "O", "Ga", "O", "O", "Ga", "Ga", "Ga", "Ga", "O", "O", "O", "O", "O", "O", "Ga", "Ga", "Ga", "Ga", "Ga", "Ga", "O", "O", "O", "O", "O", "O", "O", "O", "O", "O", "O", "O", "Ga", "Ga", "Ga", "Ga", "Ga", "Ga", "O", "O", "O", "O", "O", "O", "Ga", "Ga", "Ga", "Ga", "Ga", "Ga", "O", "O", "O", "O", "O", "O", "O", "O", "O", "O", "O", "O", "Ga", "Ga", "Ga", "Ga", "Ga", "Ga", "O", "O", "O", "O", "O", "O", "Ga", "Ga", "Ga", "Ga", "Ga", "Ga", "O", "O", "O", "O", "O", "O", "O", "O", "O", "O", "O", "O", "Ga", "Ga", "Ga", "Ga", "Ga", "Ga", "O", "O", "O", "O", "O", "O", "Ga", "Ga", "Ga", "Ga", "O", "O", "Ga", "O", "O", "Ga", "O", "O", "O", "Ga", "O", "O", "La", "La", "O", "Ga", "O", "O", "O", "La", "Os", "Ga", "La", "Os", "La", "Os", "Os", "Os", "Os", "Os", "Os", "La", "La", "Os", "Os", "La", "La", "Os", "Os", "Os", "Os", "Os", "Os", "La", "La", "Os", "Os", "La", "La"], "cartesian_positions_angstrom": [[-6.272, 0.888, -18.983], [-4.024, 2.532, -18.982], [-4.14, -0.349, -18.694], [-2.083, 4.077, -18.676], [-8.561, -0.042, -18.64], [-8.882, 3.342, -18.75], [-8.125, 1.787, -17.104], [-5.665, 2.32, -17.056], [-2.252, 1.159, -16.701], [-6.389, 5.089, -16.209], [-3.749, 3.741, -16.442], [-0.117, 1.981, -15.456], [-2.793, 5.15, -15.233], [-7.931, 5.18, -14.545], [-0.774, 4.129, -14.661], [-5.311, 0.73, -14.383], [-4.508, 2.466, -14.378], [-7.551, 1.505, -13.665], [-4.045, 5.073, -13.188], [-5.796, 3.144, -13.027], [-2.997, 2.806, -12.914], [-1.62, 1.396, -12.881], [-0.224, 2.774, -12.777], [-7.531, 1.578, -11.103], [-6.036, 2.959, -11.018], [-4.547, 1.565, -10.994], [-7.565, 4.245, -10.973], [-1.583, 4.236, -10.899], [-9.104, 3.059, -10.892], [-1.573, 1.565, -10.899], [-4.518, 4.305, -10.891], [-3.066, 2.9, -10.827], [-7.577, 0.04, -10.05], [-1.528, -0.024, -9.928], [-4.568, 0.088, -9.883], [-9.081, 0.056, -8.986], [-6.062, 2.894, -8.968], [-9.11, 2.887, -8.945], [-6.112, 0.062, -8.94], [-3.038, 0.066, -8.901], [-3.052, 2.889, -8.881], [-7.575, 2.922, -7.92], [-1.509, 2.914, -7.88], [-4.584, 2.924, -7.868], [-9.098, 5.741, -7.042], [-6.092, 5.737, -7.017], [-3.037, 5.726, -7.001], [-1.503, 4.527, -6.988], [-7.597, 4.511, -6.978], [-4.571, 4.528, -6.958], [-7.594, 1.351, -6.878], [-1.507, 1.338, -6.871], [-4.569, 1.34, -6.863], [-3.037, 0.155, -5.035], [0.002, 0.154, -5.042], [-6.081, 0.158, -5.032], [-3.038, 2.77, -4.931], [0.0, 2.77, -4.931], [-6.076, 2.77, -4.931], [-1.519, 1.561, -4.864], [-7.596, 1.561, -4.864], [-4.557, 1.561, -4.864], [-3.038, 4.38, -4.054], [0.0, 4.38, -4.054], [-6.076, 4.38, -4.054], [-1.519, 4.423, -3.02], [-7.596, 4.423, -3.02], [-4.557, 4.423, -3.02], [-1.519, 1.426, -2.931], [-7.596, 1.426, -2.931], [-4.557, 1.426, -2.931], [0.0, 1.469, -1.897], [-6.076, 1.469, -1.897], [-3.038, 1.469, -1.897], [-1.519, 4.288, -1.087], [-7.596, 4.288, -1.087], [-4.557, 4.288, -1.087], [0.0, 3.079, -1.02], [-6.076, 3.079, -1.02], [-3.038, 3.079, -1.02], [0.0, 5.69, -0.913], [-6.076, 5.69, -0.913], [-3.038, 5.69, -0.913], [-1.519, 4.504, 0.913], [-7.596, 4.504, 0.913], [-4.557, 4.504, 0.913], [-1.519, 1.308, 1.02], [-7.596, 1.308, 1.02], [-4.557, 1.308, 1.02], [0.0, 0.099, 1.087], [-6.076, 0.099, 1.087], [-3.038, 0.099, 1.087], [-1.519, 2.918, 1.897], [-7.596, 2.918, 1.897], [-4.557, 2.918, 1.897], [0.0, 2.961, 2.931], [-6.076, 2.961, 2.931], [-3.038, 2.961, 2.931], [0.0, 5.772, 3.02], [-6.076, 5.772, 3.02], [-3.038, 5.772, 3.02], [-7.596, 0.006, 4.054], [-4.557, 0.006, 4.054], [-1.519, 0.006, 4.054], [0.0, 2.826, 4.864], [-6.076, 2.826, 4.864], [-3.038, 2.826, 4.864], [-7.596, 1.616, 4.931], [-4.557, 1.616, 4.931], [-1.519, 1.616, 4.931], [-7.59, 4.229, 5.035], [-4.563, 4.226, 5.03], [-1.521, 4.232, 5.04], [-3.059, 3.051, 6.868], [-9.103, 3.054, 6.875], [-6.068, 3.028, 6.892], [-6.062, 5.678, 6.962], [-3.059, 5.674, 6.972], [-9.108, 5.677, 6.973], [-7.583, 4.467, 7.01], [-1.521, 4.475, 7.013], [-4.566, 4.45, 7.019], [-3.088, 1.475, 7.863], [-9.076, 1.477, 7.882], [-6.084, 1.446, 7.926], [-1.539, 1.512, 8.842], [-7.556, 4.345, 8.922], [-1.536, 4.358, 8.927], [-7.588, 1.437, 8.971], [-4.55, 4.339, 8.963], [-4.562, 1.466, 8.988], [-9.092, 4.405, 9.905], [-3.034, 4.501, 9.962], [-6.071, 4.251, 9.977], [-1.446, 1.583, 10.732], [-9.08, 2.806, 10.78], [-0.093, 0.123, 10.933], [-4.668, 1.347, 10.985], [-2.962, 0.227, 10.99], [-3.037, 2.953, 11.028], [-7.666, 1.509, 11.051], [-6.076, 5.794, 11.046], [-6.106, 2.727, 11.03], [-1.364, 1.836, 12.723], [-3.036, 2.576, 12.901], [-4.469, 1.444, 12.947], [-7.788, 1.189, 12.978], [-1.259, 5.351, 13.263], [-6.486, 5.05, 13.437], [-8.503, 4.019, 13.459], [-8.961, 2.284, 14.046], [-2.972, 3.838, 14.186], [-2.348, 0.697, 15.035], [-5.905, 3.558, 15.147], [-4.244, 1.887, 15.552], [-1.034, 1.542, 16.479], [-8.587, 5.133, 16.485], [-2.593, 4.704, 16.635], [-5.801, 4.795, 16.788], [-7.253, 2.092, 16.787], [-2.743, 1.876, 18.456], [-0.342, 3.311, 18.354], [-4.847, 0.526, 18.52], [-4.808, 3.371, 18.582], [-0.299, 0.495, 18.642], [-7.364, 4.873, 18.741], [-7.059, 1.988, 20.268], [-2.546, 4.844, 20.164], [-4.064, 1.991, 20.867], [-8.618, 4.852, 21.001], [-5.601, 4.939, 21.39], [-1.112, 1.99, 21.289], [-3.578, 3.352, 22.98], [-8.091, 0.537, 23.017], [-3.44, 0.484, 23.089], [-7.993, 3.369, 22.993], [-5.767, 1.994, 23.156], [-1.284, 4.949, 23.004], [-5.906, 4.845, 24.702], [-1.308, 2.062, 24.668], [-2.863, 4.9, 25.235], [-7.423, 1.93, 25.241], [-4.378, 1.846, 25.964], [-8.949, 4.81, 25.862]]}}], "notes_on_the_results": {"notes": ["in cell 1 one or more of the contact's atoms have at least four O neighbours, as in their oxide, which the mixed layer's thickness can miss; the barrier is that of this reacted interface", "in cell 1 the two interfaces together hold much more O than the semiconductor's formula gives, as the search could add and remove atoms; a real contact with less O to draw on could have another barrier", "the relaxation of cell 1 stopped before it had settled, so those values aren't a fully relaxed interface's", "at electron barriers under 0.31 eV the Fermi level is inside r²SCAN's own conduction band, whose electrons may hold the barrier up", "in its cell the two crystals have mixed, so the interface isn't abrupt: the barrier there is that of the mixed layer found, and not of the contact's own crystal and face, and the interface energy includes the heat of that reaction, as far as this thin cell and short search let it go", "the search could add or remove atoms at the chemical potentials given, as if from a reservoir, and the interface energy includes what that gained; had the two crystals been their only source, with pure elements left over, the same cells would give −2.08 J/m², or less if those elements reacted in turn", "the valence edge is the highest level on the k-mesh, without spin–orbit coupling, so the gap and the hole barrier may be a little over this method's converged values"]}, "run_times": ["structure search with the learned potential PET-MAD (184 atoms): 1,198 s on 16 vCPUs (AMD EPYC).", "r²SCAN relaxation (184 atoms): 1,247 s on 16 vCPUs (Intel Xeon).", "r²SCAN single point (184 atoms): 1,189 s on 60 vCPUs (Intel Xeon)."]}